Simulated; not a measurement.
{"formula": "Ti6Mn5Fe", "space_group": "Immm", "property": "orbital make-up of the electronic states", "method": {"name": "r²SCAN, with Löwdin's projections of the states", "program": "our DFT code", "known_error": "In our tests on 61 crystals, our DFT code and VASP agreed within 0.05 eV on a centre and 1 point on a share nine times in ten, but another choice of orbitals often changes a share by 10 to 60% of itself, and typically moves a centre by 0.1 eV, or by 0.3 for an early metal's d and 0.7 for a metal's p."}, "notes": ["Our DFT code projects the states on free atoms' orbitals, made orthogonal by Löwdin's method, and our own script averages over energy, so counts and shares are approximate.", "A shell's centre is the mean energy of the middle 80% of its filled states, over all its element's atoms, and its marks are the means around their 10% and 90% points. Its count includes its share of the bonds, so a formally empty shell has one too.", "Energies are from the Fermi level, and states are counted down to −12 eV, or −17 for Ti 3d. A shell may have gaps between its marks, so its centre is a mean and needn't be a level. Weight in a distant band can pull a mark far out, and the centre too.", "Densities of states are of both spins, and are converged to about 5%, except beside narrow peaks and in dips. Those at the Fermi level are averaged over about 0.1 eV, so beside a steep edge they take in its tail.", "The rest of the states lies in shells that aren't named, such as most elements' outer s, or in no orbital, as between the atoms. Most metals' empty p shells aren't projected on, so their neighbours' counts and shares take in part of that weight.", "The remaining notes are on the crystal's structure and ground state.", "r²SCAN puts the magnetic metals Cr, Fe and Co too low in energy beside many of their compounds, so one that has been made can seem unstable, most of all where that element is among its competing phases.", "r²SCAN can give a metal moments that are too large, or that the real one lacks, and can choose the wrong order."], "values": {"filled_shells": {"Ti 3d": {"electrons_per_atom": 3.0, "centre_eV": -1.79, "lower_mark_eV": -3.4, "upper_mark_eV": -0.4}, "Mn 3d": {"electrons_per_atom": 5.9, "centre_eV": -1.93, "lower_mark_eV": -3.2, "upper_mark_eV": -0.5}, "Fe 3d": {"electrons_per_atom": 6.9, "centre_eV": -1.99, "lower_mark_eV": -3.2, "upper_mark_eV": -0.8}}, "states_at_the_fermi_level_per_eV_per_atom": 0.84, "mean_states_per_eV_per_atom_in_ranges_from_the_fermi_level": {"−1.5 to 0 eV": 1.24, "−0.3 to 0 eV": 0.99, "0 to 0.3 eV": 0.78, "0 to 1.5 eV": 0.75}, "shares_at_the_fermi_level_percent": {"Mn 3d": 45, "Ti 3d": 35, "Fe 3d": 6, "the rest": 15}, "states_at_the_fermi_level_per_eV_per_atom_of_its_element": {"Ti 3d": 0.58, "Mn 3d": 0.9, "Fe 3d": 0.57}}, "structure": {"cell": {"a": 4.254, "b": 6.063, "c": 12.798}, "sites": [["Ti", "4g", 0, 0.257, 0], ["Ti", "8l", 0, 0.2465, 0.3338], ["Mn", "2b", 0, 0.5, 0.5], ["Mn", "4i", 0, 0, 0.1644], ["Mn", "4j", 0.5, 0, 0.3305], ["Fe", "2c", 0.5, 0.5, 0]], "relaxed_in": "r²SCAN", "starting_structure": "a calculated one from the Alexandria database"}, "ground_state": {"method": "r²SCAN", "program": "our DFT code", "energy_above_hull_meV_per_atom": 6, "magnetic_order": "ferrimagnetic"}, "notes_on_the_results": {"notes": ["Within 1.5 eV of the Fermi level the density of states, per eV and atom and averaged over about 0.1 eV, is highest (1.64) at −1.45 eV. Within 1.5 eV of the Fermi level it is lowest (0.62) at +0.65 eV."]}, "run_times": {"this_property": ["Our DFT code, r²SCAN single point with density of states (12 atoms, 9×9×9 k-mesh, 16×16×16 k-mesh for the density of states, spin-polarised): 2.8 min on 16 vCPUs (AMD EPYC)."]}}